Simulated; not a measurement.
{"formula": "CaBiS2F", "space_group": "P4/nmm", "property": "large polarons", "method": {"name": "r²SCAN+rVV10, by Fröhlich's model and Feynman's solution of it, from the band masses, the Born charges and the vibrations at Γ, with the response to a field in r²SCAN", "program": "dft", "known_error": "In our tests on six simple semiconductors and halides, the electrons' coupling lay within 20% of the value that follows from measurements in five (listed by Devreese, arXiv:cond-mat/0004497) and was half of it in CuCl (whose measured phonon we took from memory), and holes, edges of d or f bands and compounds of Pb, Bi or Po weren't tested."}, "notes": ["Spin–orbit coupling is left out. Where an edge is made of the levels of Bi, other than s levels, it can change that carrier's mass severalfold, and the other values change with the mass.", "Masses are in electron masses, at the polar phonons' energy from each band edge, and α is the Fröhlich coupling. The model leaves out short-range forces, which can trap a carrier whatever its α.", "Here k is in the reciprocal vectors of the cell that is given.", "The remaining notes are on the crystal's structure and ground state.", "The ground state's two gaps alone don't show whether spin–orbit coupling has inverted the bands.", "Without spin–orbit coupling, the gap in r²SCAN+rVV10 of a compound of Pb, Bi or Po can be far wider than the real one, as it is in PbTe and Bi₂Te₃.", "With spin–orbit coupling a gap in r²SCAN+rVV10 is usually too narrow, unless the bands are inverted, so it needn't be nearer the real one than the gap without."], "caution": "Some of these results are doubtful; see the notes after them.", "values": {"electron_frohlich_coupling": 1.02, "electron_polaron_binding_meV": 33, "electron_polaron_mass_m_e": 0.24, "hole_frohlich_coupling": 1.05, "hole_polaron_binding_meV": 34, "hole_polaron_mass_m_e": 0.23, "mean_longitudinal_polar_phonon_meV": 32}, "structure": {"origin_choice": 2, "cell": {"a": 3.93, "c": 13.745}, "sites": [["Ca", "2c", 0.25, 0.25, 0.0945], ["Bi", "2c", 0.25, 0.25, 0.6371], ["S", "2c", 0.25, 0.25, 0.3905], ["S", "2c", 0.25, 0.25, 0.8187], ["F", "2a", 0.75, 0.25, 0]], "relaxed_in": "r²SCAN+rVV10", "starting_structure": "a calculated one from the Alexandria database"}, "ground_state": {"method": "r²SCAN+rVV10", "program": "dft", "energy_above_hull_meV_per_atom": 26, "magnetic_order": "none"}, "notes_on_the_results": {"notes": ["ε∞ is 11.11 and ε₀ is 123, and 1/ε∞ − 1/ε₀, as a mean over directions, is 0.0861. The longitudinal polar modes that screen most lie between 19 and 46 meV.", "Electrons, at a point near k = (0.48, 0, 0): the conductivity mass is 0.19, and α uses ⟨√m⟩² = 0.25. Summed over the polar modes, α is 1.02, and with a mean phonon of 32 meV the length √(ħ/2mω) is 21.8 Å. The polaron is bound by 33.0 meV, and its mass is 0.24. With the band's anisotropy, the coupling adds to the polaron's mass, to first order, as α = 1.38 would in a round band. By direction and band, the masses run from about 0.11 to 11 or more, so one mass stands for them only roughly. At 0.18 Å⁻¹ from this edge the band is still within 0.02 eV of it, so these carriers' values are rough.", "Holes, at a point near k = (0.48, 0, 0): the conductivity mass is 0.18, and α uses ⟨√m⟩² = 0.26. Summed over the polar modes, α is 1.05, and with a mean phonon of 32 meV the length √(ħ/2mω) is 21.4 Å. The polaron is bound by 34.0 meV, and its mass is 0.23. With the band's anisotropy, the coupling adds to the polaron's mass, to first order, as α = 1.51 would in a round band. By direction and band, the masses run from about 0.088 to 27 or more, so one mass stands for them only roughly. At 0.23 Å⁻¹ from this edge the band is still within 0.03 eV of it, so these carriers' values are rough.", "Each band within 0.12 eV of an edge is calculated out to 0.4 Å⁻¹ from it, and interpolated smoothly between the calculated directions. The conductivity mass is from the carriers' mean squared speed in those bands, by Boltzmann's weights. Their kT is set to two fifths of the phonons' energy, so that a parabolic band's current would be carried at that energy.", "For the coupling and the range of masses, a band is taken as a parabola in each direction, which understates α and the polaron's mass where it flattens further out. Where it doesn't reach the phonons' energy, the parabola is fitted where it comes nearest to that, and is rough. In the coupling, a split-off band counts by its Boltzmann factor at 300 K, or is left out if it's over 0.04 eV away and flat in some direction. A polaron's mass is the conductivity mass times the factor that Feynman's whole solution gives for the ellipsoid that best fits its band.", "With so narrow a calculated gap, ε∞ and a light band's mass can be far off, and the polarons' values with them.", "Spin–orbit coupling more than halves the gap in r²SCAN+rVV10, so these values, which leave it out, may be far off."]}, "run_times": {"this_property": ["r²SCAN+rVV10 finite-difference Γ-point phonons with their ground state, 2 runs (10 atoms): 63 s (128 k-points) and 97 s (486 k-points) on 16 vCPUs.", "r²SCAN DFPT permittivity and Born charges with their ground state (10 atoms, 128 k-points, 432-point k-mesh for the density and further k-points of its own for the field's response): 31 s on 16 vCPUs (AMD EPYC).", "r²SCAN+rVV10 single point with band energies, 2 runs (10 atoms, 50 k-points, bands at 99 k-points): 5 s each on 16 vCPUs (AMD EPYC).", "r²SCAN+rVV10 single point with band energies, 2 runs (10 atoms, 50 k-points, bands at 1 k-point): 4 s each on 4 vCPUs (AMD EPYC).", "r²SCAN+rVV10 single point with band energies (10 atoms, 50 k-points, bands at 338 k-points): 90 s on 4 vCPUs (Intel Xeon).", "Together these used 60 vCPU-minutes."]}}